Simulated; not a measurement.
{"formula": "Au3In2Si", "space_group": "Cmcm", "property": "relaxed structure and formation energy", "method": {"name": "r²SCAN", "program": "our DFT code", "known_error": "On alloys and other crystals with few anions or none in our tests, it missed measured formation enthalpies by 0.05 eV per atom and volumes by 1.5% on average. Its competing phases and elements may have used any of our builds. Put on one zero, their energies agreed within 0.13 meV per atom in nine of ten, but about one magnetic run in fifty ended in another state."}, "notes": ["A learned potential took the relaxation's first steps, and DFT finished it. No distortion of lower symmetry was looked for, except any that an order of spins or orbitals brings, so the crystal may be unstable against one.", "The values with spin–orbit coupling rest on a further run, with no atom moved. All the others leave it out. In our tests on six compounds, our DFT code and VASP differed by 0.01 eV per atom on average in the coupling's effect on the formation energy.", "The hull is built from a list of measured and predicted phases of these elements, in the same method. Most of those were relaxed by a learned potential and then loosely by DFT, which in a few left the potential's cell as it was.", "In our tests the cohesive energies of 22 transition metals missed by 0.4 eV per atom on average, and a compound carries its elements' errors in proportion.", "The states at the Fermi level are averaged over about 0.1 eV.", "A label such as Au1 counts that element's sites, in the structure's order.", "The formation energy is relative to fcc Au, tetragonal In and diamond Si.", "Our list of phases has no other structure of this formula, so none was compared."], "values": {"formation_energy_eV_per_atom": -0.15, "energy_above_hull_meV_per_atom": 40, "cohesive_energy_eV_per_atom": 3.44, "band_gap_eV": 0.0, "states_at_fermi_level_per_eV_per_atom": 0.26, "unenhanced_sommerfeld_coefficient_mJ_per_K2_per_mol_of_atoms": 0.61, "density_g_per_cm3": 11.49, "volume_Å3_per_atom": 20.45, "magnetic_order": "none", "formation_energy_with_spin_orbit_eV_per_atom": -0.169, "band_gap_with_spin_orbit_eV": 0.0, "states_at_fermi_level_with_spin_orbit_per_eV_per_atom": 0.26, "dimensions_of_bonding": 3, "is_polar": false, "nearest_neighbours_Å": {"Au–Si": 2.58, "Au–In": 2.86}, "neighbours": {"Au1": "2 Si at 2.58 Å, 2 Au at 2.83 Å and 4 In at 2.87 Å", "Au2": "2 Si at 2.58 Å, 2 Au at 2.83 Å and 4 In (2 at 2.86 and 2 at 2.87 Å)", "In": "6 Au (2 at 2.86 and 4 at 2.87 Å) and 4 In (2 at 3.53 and 2 at 3.58 Å)", "Si": "6 Au at 2.58 Å [distorted trigonal prism]"}, "shortest_distances_of_other_pairs_Å": {"In–Si": 3.79, "Si–Si": 3.86}, "lowest_mixture_of_other_formulas": [{"formula": "AuIn", "space_group": "Cmcm", "share_of_atoms": 0.667, "formation_energy_eV_per_atom": -0.28, "structure_is_from": "our own calculations"}, {"formula": "Au4Si", "space_group": "I-42m", "share_of_atoms": 0.208, "formation_energy_eV_per_atom": -0.019, "structure_is_from": "OQMD"}, {"formula": "Si", "share_of_atoms": 0.125}], "energy_above_that_mixture_meV_per_atom": 40}, "structure": {"cell": {"a": 12.469, "b": 6.955, "c": 5.658}, "sites": [["Au", "4a", 0, 0, 0], ["Au", "8e", 0.3632, 0, 0], ["In", "8g", 0.1812, 0.1514, 0.25], ["Si", "4c", 0, 0.689, 0.25]], "relaxed_in": "r²SCAN", "before_relaxation": {"source": "a calculated one from the Alexandria database", "space_group": "Cmcm", "cell": {"a": 12.247, "b": 7.162, "c": 5.782}, "sites": [["Au", "4a", 0, 0, 0], ["Au", "8e", 0.3683, 0, 0], ["In", "8g", 0.1833, 0.1583, 0.25], ["Si", "4c", 0, 0.698, 0.25]]}}, "notes_on_the_results": {"notes": ["No lower state came from starting with parallel spins."]}, "run_times": {"relaxation_and_ground_state": ["The learned potential PET-MAD, first guess at the structure, which DFT may not use (12 atoms): 12 s on 4 vCPUs (AMD EPYC).", "Our DFT code, r²SCAN single point, 4 runs (12 atoms): from 11 s (120 k-points, light settings) to 21 s (120 k-points, spin-polarised, light settings) on 4 vCPUs (AMD EPYC), summing to 65 s.", "Our DFT code, r²SCAN single point (12 atoms, 360 k-points): 9 s on 16 vCPUs (AMD EPYC).", "Our DFT code, r²SCAN relaxation, 2 runs (12 atoms): 17 s (360 k-points, 4 steps) and 20 s (160 k-points, 7 steps) on 16 vCPUs (AMD EPYC).", "Our DFT code, r²SCAN single point with band energies (12 atoms, 192 k-points, bands at 166 k-points): 19 s on 16 vCPUs (AMD EPYC).", "Our DFT code, r²SCAN single point with density of states (12 atoms, 90 k-points, 720-point k-mesh for the density of states): 16 s on 16 vCPUs (AMD EPYC).", "Our DFT code, r²SCAN+SOC single point with density of states (12 atoms, 90 k-points, 720-point k-mesh for the density of states): 39 s on 16 vCPUs (AMD EPYC).", "Together these used 37 vCPU-minutes."]}}